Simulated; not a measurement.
{"formula": "K3CrBr6", "space_group": "P2_1/c", "property": "effective masses", "method": {"name": "r²SCAN+U+rVV10 without spin–orbit coupling or phonons, as the bare bands' conductivity masses, averaged over each edge's carriers at 300 K", "program": "The DFT code and BoltzTraP2 26.3.1"}, "notes": ["A carrier's mass is the harmonic mean over directions.", "The distance to the next band is the least at one k-point, among the states within 0.1 eV of the edge.", "A density-of-states mass is that of one band with both spins which would hold as many carriers.", "The moments are held in their order, which a real crystal may have lost at 300 K. Another order, even of nearly the same energy, can halve or double a heavy mass.", "These masses can depend strongly on the U, and with the same U two codes differed by a quarter in one of our tests. Real carriers in such a crystal may hop as small polarons, which are left out.", "Coordinates of k are in the reciprocal axes of the conventional cell.", "The remaining notes are on the crystal's structure and ground state.", "In our tests on five chlorides and bromides, the gap in r²SCAN with a U was up to 1.5 eV too narrow.", "r²SCAN+U+rVV10 can choose the wrong magnetic order, or give one to a crystal that really has none."], "caution": "Some of these results are doubtful; see the notes after them.", "values": {"electron_mass_mₑ": 6.8, "electron_masses_by_direction_mₑ": {"along b": 4.6, "at 5° from a": 6.9, "at 5° from the normal to the ab plane": 12}, "electron_density_of_states_mass_mₑ": 5.1, "effective_density_of_conduction_states_at_300_K_per_cm3": 2.9e+20, "conduction_bottom_at": "zone-boundary point k = (0.5, 0.5, −0.5)", "distance_to_the_next_conduction_band_of_its_spin_eV": 0.0, "distance_to_the_conduction_bottom_of_the_other_spin_eV": 1.55, "hole_mass_mₑ": 11, "hole_masses_by_direction_mₑ": {"normal to the ab plane": 6.4, "along a": 18, "along b": 18}, "hole_density_of_states_mass_mₑ": 13, "effective_density_of_valence_states_at_300_K_per_cm3": 1.2e+21, "valence_top_at": "zone-boundary point k = (0.5, 0, −1)", "distance_to_the_next_valence_band_of_its_spin_eV": 0.0, "distance_to_the_valence_top_of_the_other_spin_eV": 0.0}, "structure": {"cell": {"a": 7.347, "b": 7.973, "c": 13.052, "beta": 124.38}, "sites": [["K", "2a", 0, 0, 0], ["K", "4e", 0.2883, 0.0882, 0.7547], ["Cr", "2d", 0.5, 0, 0.5], ["Br", "4e", 0.168, 0.0302, 0.2797], ["Br", "4e", 0.2658, 0.6614, 0.0521], ["Br", "4e", 0.4039, 0.2252, 0.0571]], "relaxed_in": "r²SCAN+U+rVV10 (U = 1 eV on Cr)", "starting_structure": "a calculated one from the Alexandria database"}, "ground_state": {"method": "r²SCAN+U+rVV10", "program": "dft", "energy_above_hull_meV_per_atom": 12, "magnetic_order": "ferromagnetic", "kind_of_order_is_decided_in_this_method": false}, "notes_on_the_results": {"notes": ["Two bands of one spin meet at the conduction bottom, to within 5 meV.", "The remaining notes are on the crystal's structure and ground state.", "The magnetic order is undecided, since the lowest states are too close to rank with confidence. The spins lie 7.3 Å or more apart and hardly couple, so they would be paramagnetic at all but the lowest temperatures."], "on_the_method": {"known_error": "We have no test on magnets or on bands as narrow as its electrons' and holes', whose masses depend strongly on the functional and the U, and whose real carriers often hop as small polarons."}}, "run_times": {"this_property": ["r²SCAN+U+rVV10 single point with band energies, 5 runs (20 atoms, 72 k-points, spin-polarised): from 22 s (bands at 37 k-points) to 85 s (bands at 320 k-points) on 16 vCPUs, summing to 4.7 min.", "BoltzTraP2, band interpolation and Boltzmann transport (20 atoms, 29 bands, 255 irreducible k-points): 6 s on 4 vCPUs (Intel Xeon).", "Together these used 76 vCPU-minutes."]}}